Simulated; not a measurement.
{"formula": "AgFe(SeO4)2", "space_group": "C2/m", "property": "electronic permittivity and Born charges", "method": {"name": "HSE06 perturbation theory, with the ions held, on the structure from r²SCAN+U (U = 2.5 eV on Fe), in its magnetic order and averaged over that order's domains", "program": "dft", "known_error": "In our tests of HSE06 on 15 magnetic insulators, beside four in which it gave no value or didn't finish, the electronic permittivity was typically 6% from the measured one, and no crystal's mean error was much over 10%, except in two compounds of Eu, whose values were 20 and 51% too high."}, "notes": ["The indices and the reflectance, at normal incidence, hold well below the gap and above the vibrations, and the polarisability is by Clausius and Mossotti's relation. A single permittivity is a mean over directions, and the single index and the reflectance follow from the mean electronic permittivity. The principal indices are listed lowest first, and the birefringence is their spread.", "Tensors have x along a and y in the plane of a and b, and a Born tensor is that of the atom at its site's listed position, with a row for each direction of the field. An element's sites are numbered in the structure's order.", "The structure's stability wasn't tested in HSE06.", "The remaining notes are on the crystal's structure and ground state.", "In our tests on oxides, the gap in r²SCAN with a U missed measured ones by 0.5 eV on average, and was about as often too wide as too narrow.", "r²SCAN+U can choose the wrong magnetic order, or give one to a crystal that really has none."], "caution": "Some of these results are doubtful; see the notes after them.", "values": {"electronic_permittivity": 3.46, "refractive_index": 1.86, "principal_refractive_indices": [1.819, 1.882, 1.882], "birefringence": 0.063, "reflectance_below_the_gap": 0.091, "electronic_polarisability_Å3_per_formula_unit": 17.7, "electronic_permittivity_tensor": [[3.51, 0, 0.08], [0, 3.54, 0], [0.08, 0, 3.34]], "born_charges_e": [{"site": "Ag", "mean": 1.45, "tensor": [[1.41, 0, -0.09], [0, 1.27, 0], [0.26, 0, 1.67]]}, {"site": "Fe", "mean": 4.17, "tensor": [[4.47, 0, 1.14], [0, 4.6, 0], [-0.85, 0, 3.45]]}, {"site": "Se", "mean": 3.95, "tensor": [[4.0, 0, -0.53], [0, 4.46, 0], [0.28, 0, 3.4]]}, {"site": "O1", "mean": -1.77, "tensor": [[-2.84, 0, 0.94], [0, -1.05, 0], [0.84, 0, -1.43]]}, {"site": "O2", "mean": -1.28, "tensor": [[-1.29, 0, -0.26], [0, -1.01, 0], [-0.38, 0, -1.53]]}, {"site": "O3", "mean": -1.85, "tensor": [[-1.4, -0.89, -0.34], [-0.81, -2.66, -0.61], [-0.22, -0.53, -1.5]]}]}, "structure": {"cell": {"a": 8.275, "b": 5.476, "c": 7.268, "beta": 88.72}, "sites": [["Ag", "2a", 0, 0, 0], ["Fe", "2c", 0, 0, 0.5], ["Se", "4i", 0.3614, 0, 0.2785], ["O", "4i", 0.2358, 0, 0.4581], ["O", "4i", 0.28, 0, 0.0791], ["O", "8j", 0.0206, 0.2546, 0.7022]], "relaxed_in": "r²SCAN+U (U = 2.5 eV on Fe)", "starting_structure": "a calculated one, made by putting other elements into a structure from the Materials Project or the Crystallography Open Database and relaxing it with the learned potential PET-OMat"}, "ground_state": {"method": "r²SCAN+U", "program": "dft", "energy_above_hull_meV_per_atom": 0, "magnetic_order": "antiferromagnetic"}, "notes_on_the_results": {"notes": ["Where the gap without exact exchange is narrow or closed, as it is here, HSE06's electronic permittivity can be far off."]}, "run_times": {"this_property": ["HSE06 single point (24 atoms, 30 k-points, spin-polarised): 57 s on 16 vCPUs (AMD EPYC).", "HSE06 DFPT permittivity and Born charges with their ground state (24 atoms, 30 k-points, further k-points of its own for the field's response, spin-polarised): 8.0 min on 32 vCPUs (AMD EPYC).", "Together these used 4.5 vCPU-hours."]}}